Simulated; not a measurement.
{"formula": "TlBa2Nb3O10", "space_group": "P4/mmm", "property": "refractive index and optical absorption", "method": {"name": "r²SCAN by independent particles, moved to HSE06's gap, without excitons, local fields, phonons or spin–orbit coupling", "program": "dft", "known_error": "In our tests on 54 crystals with direct gaps over 1.2 eV, it missed the refractive index measured below the gap by 3% on average, while Abbe numbers were about a quarter too high, and absorption near the edge was often only half the measured."}, "notes": ["If p, d or f levels of Tl form a band edge, spin–orbit coupling mixes them, which can brighten a weak or forbidden transition, though not one that parity forbids, and can shrink the spread between polarisations.", "The onsets share the error of HSE06's gap. In our tests on 25 oxides of early transition metals to which it gave 2 to 4 eV, HSE06 missed the measured gap, mostly an edge of absorption, by 0.4 eV on average, and was usually too wide.", "The remaining notes are on the crystal's structure and ground state.", "The gap in r²SCAN is typically 20 to 30% too narrow, by our tests."], "caution": "Some of these results are doubtful; see the notes after them.", "values": {"refractive_index_at_long_wavelengths": 2.14, "electronic_permittivity": 4.58, "refractive_index_at_589_nm": 2.21, "refractive_index_at_589_nm_by_polarisation": {"across c": 2.2, "along c": 2.22}, "birefringence_at_long_wavelengths": 0.026, "birefringence_at_589_nm": 0.016, "abbe_number": 24, "onset_of_direct_absorption_at_1_per_μm_eV": 3.81, "onset_above_band_gap_eV": 0.99, "onset_of_direct_absorption_at_10_per_μm_eV": 4.88, "direct_absorption_at_589_nm_per_μm": 0, "efficiency_of_an_ideal_solar_cell_0.5_μm_thick_by_direct_absorption_percent": 0.2}, "structure": {"cell": {"a": 3.959, "c": 15.612}, "sites": [["Tl", "1a", 0, 0, 0], ["Ba", "2g", 0, 0, 0.3543], ["Nb", "1d", 0.5, 0.5, 0.5], ["Nb", "2h", 0.5, 0.5, 0.2045], ["O", "2e", 0, 0.5, 0.5], ["O", "2h", 0.5, 0.5, 0.092], ["O", "2h", 0.5, 0.5, 0.3739], ["O", "4i", 0, 0.5, 0.2303]], "relaxed_in": "r²SCAN", "starting_structure": "a calculated one, made by putting other elements into a structure from the Materials Project or the Crystallography Open Database and relaxing it with the learned potential PET-OMat"}, "ground_state": {"method": "r²SCAN", "program": "dft", "energy_above_hull_meV_per_atom": 17, "magnetic_order": "none"}, "notes_on_the_results": {"notes": ["Every transition is moved up by 0.90 eV, which makes the least direct gap 3.23 eV, as in HSE06. The band gap in HSE06 is 2.82 eV, and without phonons nothing is absorbed between the two.", "The transition across r²SCAN's least direct gap, at Z, is forbidden or nearly so: its Kane energy 2|p|²/m is under 0.01 eV. The first transition at that point whose mean Kane energy is 1 eV or more lies 0.85 eV higher.", "Direct absorption that is under 1 per μm, but can still matter in a thick piece, begins at the least direct gap of 3.23 eV.", "Some polarisation reaches 1 per μm at 3.75 eV, and at 4.90 eV all of them do, a spread of 1.15 eV. By axis, it is first reached at 3.75 eV across c and 4.90 eV along c. In between, the strongest absorption falls back to 1.5 per μm, at 3.99 eV.", "Up to 10 eV, the mean ε₂, smoothed by 0.1 eV, has peaks of 7.4 at 6.4 eV and 5.7 at 9.8 eV.", "Sunlight (AM1.5G) offers 3.0 mA/cm² above the band gap of 2.82 eV, of which a film 500 nm thick on a mirror, with no reflection at its front, absorbs 0.1 by direct transitions. With only the radiative loss of a perfect absorber with that gap, a film's efficiency would be 0.2%. With so indirect a gap a real film also absorbs with a phonon's help, as silicon does, and could be far more efficient.", "Spin–orbit coupling, which is left out, narrows the least direct gap by 0.06 eV, and may move the onsets by as much."]}, "run_times": {"this_property": ["HSE06 single point with band energies (16 atoms, 36 k-points, bands at 4 k-points): 18 s on 16 vCPUs (AMD EPYC).", "r²SCAN single point with independent-particle optics (16 atoms, 64 k-points, 16-point k-mesh for the optics, 143 bands, k·p interpolation between the k-points): 37 s on 4 vCPUs (Intel Xeon).", "r²SCAN single point with independent-particle optics (16 atoms, 64 k-points, 1 k-point for the optics, 49 empty bands): 14 s on 4 vCPUs (Intel Xeon).", "Together these used 8.2 vCPU-minutes."]}}